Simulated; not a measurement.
{"formula": "C2HN3PbS", "space_group": "Pbca", "property": "orbital make-up of the electronic states", "method": {"name": "r²SCAN+rVV10, with Löwdin's projections of the states", "program": "our DFT code", "known_error": "In our tests on 61 crystals, our DFT code and VASP agreed within 0.05 eV on a centre and 1 point on a share nine times in ten, but another choice of orbitals often changes a share by 10 to 60% of itself, and typically moves a centre by 0.1 eV, or by 0.3 for an early metal's d and 0.7 for a metal's p."}, "notes": ["Our DFT code projects the states on free atoms' orbitals, made orthogonal by Löwdin's method, and our own script averages over energy, so counts and shares are approximate.", "A shell's centre is the mean energy of the middle 80% of its filled states, over all its element's atoms, and its marks are the means around their 10% and 90% points. Its count includes its share of the bonds, so a formally empty shell has one too.", "Energies are from the valence-band top, and states are counted down to −12 eV, or −17 for Pb 6s. A shell may have gaps between its marks, so its centre is a mean and needn't be a level. Weight in a distant band can pull a mark far out, and the centre too.", "The shares of the highest filled and the lowest empty state are means over any states that are degenerate with them. Those within 0.3 eV can differ, since a flatter band nearby can outweigh that state.", "The rest of the states lies in shells that aren't named, such as most elements' outer s, or in no orbital, as between the atoms.", "These states are calculated without spin–orbit coupling, which would split Pb 6p.", "The remaining notes are on the crystal's structure and ground state.", "The gap in r²SCAN+rVV10 is typically 20 to 30% too narrow, by our tests.", "With spin–orbit coupling a gap in r²SCAN+rVV10 is usually too narrow, so it needn't be nearer the real one than the gap without."], "caution": "Some of these results are doubtful; see the notes after them.", "values": {"filled_shells": {"Pb 6s": {"electrons_per_atom": 1.9, "centre_eV": -6.67, "lower_mark_eV": -9.4, "upper_mark_eV": -1.5}, "Pb 6p": {"electrons_per_atom": 1.2, "centre_eV": -3.63, "lower_mark_eV": -7.0, "upper_mark_eV": -1.4}, "C 2p": {"electrons_per_atom": 2.3, "centre_eV": -6.08, "lower_mark_eV": -10.7, "upper_mark_eV": -2.2}, "N 2p": {"electrons_per_atom": 3.5, "centre_eV": -5.12, "lower_mark_eV": -10.4, "upper_mark_eV": -2.1}, "H 1s": {"electrons_per_atom": 0.7, "centre_eV": -7.88, "lower_mark_eV": -11.3, "upper_mark_eV": -5.3}, "S 3p": {"electrons_per_atom": 4.4, "centre_eV": -2.66, "lower_mark_eV": -6.2, "upper_mark_eV": -0.6}}, "shares_within_0.3_eV_of_the_valence_band_top_percent": {"S 3p": 53, "Pb 6s": 18, "N 2p": 18, "Pb 6p": 4, "C 2p": 4, "the rest": 3}, "shares_within_0.3_eV_of_the_conduction_band_bottom_percent": {"Pb 6p": 59, "C 2p": 11, "N 2p": 8, "S 3p": 4, "the rest": 17}, "shares_of_the_highest_filled_state_percent": {"S 3p": 55, "Pb 6s": 20, "N 2p": 17, "C 2p": 4, "Pb 6p": 2, "the rest": 2}, "shares_of_the_lowest_empty_state_percent": {"Pb 6p": 62, "C 2p": 10, "N 2p": 7, "S 3p": 2, "H 1s": 1, "the rest": 17}}, "structure": {"cell": {"a": 8.385, "b": 12.988, "c": 8.881}, "sites": [["Pb", "8c", 0.117, 0.1799, 0.0228], ["C", "8c", 0.134, 0.6359, 0.7412], ["C", "8c", 0.1768, 0.0166, 0.3136], ["N", "8c", 0.0885, 0.5749, 0.6278], ["N", "8c", 0.1162, 0.0239, 0.176], ["N", "8c", 0.1903, 0.5812, 0.86], ["H", "8c", 0.2129, 0.0823, 0.3798], ["S", "8c", 0.1205, 0.7307, 0.2361]], "relaxed_in": "r²SCAN+rVV10", "starting_structure": "a measured one from the Crystallography Open Database"}, "ground_state": {"method": "r²SCAN+rVV10", "program": "our DFT code", "energy_above_hull_meV_per_atom": 239, "magnetic_order": "none"}, "notes_on_the_results": {"notes": ["What a shell has below the lowest energy that is counted, as in the 2s bands of N, O and F, is left out, so its count can be short. That limit may run through a band here, so the marks and centres of C 2p, N 2p and H 1s may depend on it.", "The remaining notes are on the crystal's structure and ground state.", "The ground state's band edges weren't searched for again with spin–orbit coupling, so its gap with that may be too wide."]}, "run_times": {"this_property": ["Our DFT code, r²SCAN+rVV10 single point with density of states (64 atoms, 3×3×3 k-mesh, 245-point k-mesh for the density of states): 5.2 min on 16 vCPUs (AMD EPYC)."]}}